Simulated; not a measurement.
{"fragment": "SiH3I", "formula": "SiH3I", "face": "CoSi₂(111)", "about": "Part of a network of reactions for the thermal atomic layer deposition of CoSi2 on itself. The slab was cut from the crystal at rev-vdW-DF2's lattice (a = 5.349 Å), and is 10.7 Å thick, with its lowest 50% of atoms held and Si outermost. In rev-vdW-DF2 it had the lowest surface energy of 18 endings of 9 low-index faces that aren't polar, each in its smallest cell, at chemical potentials midway between those of the film's equilibria with its two neighbouring solids. In rev-vdW-DF2's tests of this slab with Cl, CO and an adatom, a finer k-mesh than the energies' moved an energy of adsorption by up to 0.02 eV (1.6%), a wider cell (where the site was the same) by 0.01 eV (1.2%), and more held layers by 0.09 eV (7.5%), where the percentages are of those energies' mean size.", "method": "Plane-wave PAW DFT. rev-vdW-DF2 made the structures and vibrations, from starts that learned potentials proposed, and r²SCAN+rVV10, optB88-vdW and RPBE are single points on those structures. optB88-vdW is close kin to rev-vdW-DF2, so their agreement shows little, and RPBE has no dispersion, so it binds large fragments too weakly. A star marks what is adsorbed. Each fragment is alone in its cell on a clean face, where a film that grows is crowded and rough. Energies are electronic, with no zero-point energy unless they say so. The slab is Co36Si72, with its lowest 54 atoms held, in a cell of 1.12 nm² by 30 Å, with a dipole correction. Its k-mesh is 2×2 shifted for structures and 3×3 shifted for energies, which are extrapolated from a Gaussian smearing of 0.2 eV. Each energy had a search for lower electronic states. rev-vdW-DF2's also tested for a magnet, and the other methods have spin only where it found one. Free molecules and solids were relaxed in rev-vdW-DF2 too, in cells and meshes of their own, and each method has one cutoff for them and the slab. Atoms count as bonded within 1.22 times the sum of their covalent radii plus 0.1 Å, and hollows of different stacking aren't told apart. Wavenumbers are with the slab held still, so by the reduced mass the stretch of a bond to one of its atoms is too low, by up to about half where that atom is much the lighter.", "search": "The learned potential PET-MAD relaxed 40 starts, which were made by bringing the free molecule down onto the face, so a form that lies behind a barrier isn't among them. It then tried 16 changes to the lowest. Another learned potential relaxed 96 more starts. DFT relaxed 5 of the proposed structures.", "known_errors": ["Against 9 binding energies of H, O and small molecules on Ru, Rh and Ir, derived from measurements, the mean absolute error was 0.33 eV (29% of the mean size) in rev-vdW-DF2, 0.49 (43%) in r²SCAN+rVV10, 0.33 (29%) in optB88-vdW and 0.29 (25%) in RPBE. In rev-vdW-DF2, all of them were too strong. RPBE's error is mostly that of NH₃ and two alkanes, which it binds too weakly or not at all. In rev-vdW-DF2, 7 differences between them of over 0.2 eV (0.61 on average) were 25% off, and 100% had the right sign. So rev-vdW-DF2 missed our pass mark (0.2 eV and 25%, with differences under 50% off and 85% right in sign). Trends between faces are barely tested. No measured case had a halogen, a precursor or a large ligand, or was on Mo or a compound.", "A random 75 early fragments were searched again, about three times as hard and from another seed. In rev-vdW-DF2 that found a state over 0.1 eV lower (3% of a mean formation energy) in 6 of them, by at most 0.8 eV. The larger ones among them had had about 50 to 65 starts on PET-MAD, where later ones have 112."], "adsorption_energy_eV": {"reaction": "SiH3I(g) → SiH3I*", "rev-vdW-DF2": -0.39, "r²SCAN+rVV10": -0.39, "optB88-vdW": -0.46, "RPBE": 0.16, "range": "0.62 eV, 177% of their mean size (0.07 eV without RPBE)", "signs": "differ, but only by RPBE's"}, "formation_energy_eV": {"reaction": "SiH4(g) + HI(g) → SiH3I* + H2(g)", "rev-vdW-DF2": -1.04, "r²SCAN+rVV10": -1.08, "optB88-vdW": -1.12, "RPBE": -0.45, "range": "0.67 eV, 73% of their mean size (0.08 eV without RPBE)", "signs": "agree"}, "desorption": {"about": "Whole, by detailed balance with an ideal gas, assuming that every collision sticks with no barrier, on 15 sites a nm². It may react sooner. The adsorbate's atoms vibrate harmonically on a rigid slab, with imaginary modes and those under 50 cm⁻¹ raised to that, which understates the entropy of what is loosely bound.", "°C": [200, 300, 400], "rev-vdW-DF2_zero_point_change_on_adsorbing_eV": 0.02, "free_energy_of_adsorption_at_10_Pa_eV": {"rev-vdW-DF2": [0.76, 0.98, 1.21], "r²SCAN+rVV10": [0.76, 0.98, 1.2], "optB88-vdW": [0.69, 0.92, 1.14]}, "log10_rate_constant_per_s": {"rev-vdW-DF2": [11.9, 12.4, 12.8], "r²SCAN+rVV10": [11.9, 12.4, 12.7], "optB88-vdW": [11.2, 11.8, 12.3], "range": [0.7, 0.6, 0.5]}, "unbound_at_this_structure_or_too_weakly_bound_for_a_rate_in": ["RPBE"]}, "in_rev-vdW-DF2": {"bonded": "no bond to the slab", "bonds_to_the_slab_Å": "none, and the nearest contact is 3.15 Å", "own_bonds_Å": {"Si1–H2": 1.49, "Si1–H3": 1.49, "Si1–H4": 1.49, "Si1–I5": 2.48}, "bader_charge_e": 0.05, "bader_charges_e": {"Si1": 2.47, "H2": -0.64, "H3": -0.64, "H4": -0.64, "I5": -0.51}, "work_function_eV": {"clean": 5.15, "with_it": 4.78}, "largest_move_of_a_slab_atom_Å": 0.03, "wavenumbers_cm-1": "10 23 29 37 61 135 333 556 563 846 897 913 2159 2186 2194", "structure_Å": "Si1 0.00 0.00 3.50; H2 0.51 0.12 4.89; H3 1.02 0.42 2.51; H4 -0.50 -1.37 3.23; I5 -1.91 1.56 3.27"}, "run_times": ["a search for a fragment's poses with the learned potential PET-MAD (113 atoms): 358 s on 16 vCPUs (AMD EPYC).", "relaxations with a learned potential, and not DFT (113 atoms): 10 s on one shared H100.", "rev-vdW-DF2 relaxation of a slab, 6 runs (108 to 113 atoms): 32 to 525 s each on 16 vCPUs (AMD EPYC).", "rev-vdW-DF2 single point on a slab, with a search for lower electronic states, 3 runs (108 to 113 atoms): 27 to 419 s each on 16 vCPUs (AMD EPYC).", "r²SCAN+rVV10 single point on a slab, with a search for lower electronic states, 2 runs (108 to 113 atoms): 159 to 281 s each on 16 vCPUs (AMD EPYC).", "optB88-vdW single point on a slab, with a search for lower electronic states, 2 runs (108 to 113 atoms): 43 to 65 s each on 16 vCPUs (AMD EPYC).", "RPBE single point on a slab, with a search for lower electronic states, 2 runs (108 to 113 atoms): 38 to 89 s each on 16 vCPUs (AMD EPYC).", "rev-vdW-DF2 force constants of an adsorbate by finite differences in the DFT code (113 atoms): 751 s on 16 vCPUs (AMD EPYC)."]}